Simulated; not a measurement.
{"material": "bilayer SrHI", "family": "bilayers of layered halides, oxides and other crystals", "design": {"layer": "SrHI"}, "joint": "bilayer SrHI", "method": "Two layers in vacuum, at 0 K, with their atoms and lattice relaxed in r²SCAN+rVV10 (PAW, 500 eV, and 700 eV for the lattice). They are also pressed up to 1.2 Å closer and relaxed again, and the lower minimum is kept. Stiffnesses are those between the layers' centres of mass, with each plane of atoms free to move as a whole, and that for shear is the mean of two directions. The parted layers keep the joint's lattice. Where a crystal has two unlike gaps that alternate, only one is calculated. Band gaps are found on a k-mesh, where any spin–orbit shift is r²SCAN's, and any shift to HSE06 is interpolated from a mesh that may be coarser. Energies and forces have no spin–orbit coupling or dipole correction. No other stacking, magnetic order or charge-density wave is sought.", "check_against_measurements": {"summary": "The gap was compared with those of 43 bulk crystals (Crystallography Open Database), 36 of them with halogens outermost. On the 40 that gave a value it was 0.02 Å too wide on average, and 0.11 Å off in a change between two of them, against 1.0 Å for predicting none. Only three had gaps under 2 Å, which came out about 0.16 Å too narrow, and without them the error is 0.09 Å against 0.46. All but one had at most 8 atoms in a layer's cell, as only half of the list does. The comparison leaves out hydroxides, which are unchecked, and five layers with pnictogens outermost that had been compared earlier, one of which was 1.1 Å wider than its bulk crystal. The stiffnesses were compared with 13 crystals' each, nearly all from a bulk crystal's elastic constants or vibrations, which needn't be a bilayer's. A change in the shear stiffness was off by a factor of 2.3, against 2.7 for predicting none, and one in the normal stiffness by a factor of 2.6, which is no better than predicting none. Without that same pnictogen the factors are 1.5 and 1.9. The work of separation is unchecked.", "properties": {"gap between the layers": {"bar": "met", "least_change_taken_as_resolved": "0.35 Å"}}, "failed": {"normal stiffness": "an error in a change of 0.96 in the logarithm, against a bar of 0.25 and 0.88 for predicting no change"}}, "start": "The layers began as they lie in a library's structure of the crystal, in space group 129, which a learned potential had relaxed. Their gap began at 3.36 Å. Once relaxed, they were pressed 1.0 Å closer and relaxed again, which led to the same energy, within 0.002 J/m².", "spins": "The calculation has no spin polarisation.", "k_mesh": [13, 13], "values": {"normal_stiffness_GPa_per_nm": 23.6, "breathing_mode_per_cm": 18.1, "breathing_mode_share_of_rigid_motion": 0.97, "shear_stiffness_GPa_per_nm": 24.5, "shear_modes_per_cm": [18.5, 18.5], "gap_between_outermost_nuclei_angstrom": 2.903, "nearest_atoms": "I–I", "nearest_distance_angstrom": 4.19, "work_of_separation_J_per_m2": 0.25, "rigid_pull_angstrom_and_J_per_m2": [[-0.362, 0.029], [-0.182, 0.0064], [-0.002, 0.0], [0.178, 0.0048], [0.358, 0.0169], [0.538, 0.0336], [0.718, 0.0526], [0.898, 0.0722], [1.078, 0.0914]], "one_layer_as_it_lies_in_the_joint": {"method": "HSE06 plus r²SCAN's spin–orbit shift", "band_gap_eV": 4.82}, "bilayer": {"method": "HSE06 plus r²SCAN's spin–orbit shift", "band_gap_eV": 4.49}}, "structure_before_relaxing": {"lattice_angstrom": [[4.2896, 0.0, 0.0], [0.0, 4.2896, 0.0], [0.0, 0.0, 29.16]], "symbols": ["Sr", "H", "H", "I", "Sr", "I", "Sr", "H", "H", "I", "Sr", "I"], "positions_angstrom": [[0.0, 2.145, 11.347], [2.145, 2.145, 10.031], [0.0, 0.0, 10.031], [2.145, 0.0, 12.899], [2.145, 0.0, 8.715], [0.0, 2.145, 7.163], [0.0, 2.145, 20.445], [2.145, 2.145, 19.129], [0.0, 0.0, 19.129], [2.145, 0.0, 21.997], [2.145, 0.0, 17.813], [0.0, 2.145, 16.261]], "layer": [0, 0, 0, 0, 0, 0, 1, 1, 1, 1, 1, 1]}, "structure": {"lattice_angstrom": [[4.2635, 0.0, 0.0], [0.0, 4.2635, 0.0], [0.0, 0.0, 29.16]], "symbols": ["Sr", "H", "H", "I", "Sr", "I", "Sr", "H", "H", "I", "Sr", "I"], "positions_angstrom": [[0.0, 2.132, 11.613], [2.132, 2.132, 10.296], [0.0, 0.0, 10.296], [2.132, 0.0, 13.129], [2.132, 0.0, 8.98], [0.0, 2.132, 7.421], [0.0, 2.132, 20.182], [2.132, 2.132, 18.866], [0.0, 0.0, 18.866], [2.132, 0.0, 21.741], [2.132, 0.0, 17.549], [0.0, 2.132, 16.033]], "layer": [0, 0, 0, 0, 0, 0, 1, 1, 1, 1, 1, 1]}, "run_times": ["r²SCAN+rVV10 relaxation of the lattice in the DFT code, 2 runs (12 atoms): 83 to 181 s each on 16 vCPUs (AMD EPYC, Intel Xeon).", "r²SCAN+rVV10 relaxation (12 atoms): 9 s on 16 vCPUs (AMD EPYC).", "r²SCAN+rVV10 relaxation, 2 runs (6 atoms): 64 s each on 4 vCPUs (AMD EPYC).", "r²SCAN+rVV10 single points, 7 runs (12 atoms): 9 to 263 s each on 16 vCPUs (AMD EPYC, Intel Xeon).", "r²SCAN+rVV10 band edges, 4 runs (6 to 12 atoms): 5 to 8 s each on 16 vCPUs (AMD EPYC, Intel Xeon).", "r²SCAN spin–orbit band edges, 2 runs (6 to 12 atoms): 35 to 40 s each on 16 vCPUs (AMD EPYC, Intel Xeon).", "HSE06 band edges, 2 runs (6 to 12 atoms): 50 to 59 s each on 16 vCPUs (AMD EPYC, Intel Xeon)."]}